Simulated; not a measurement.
{"formula": "La6IrPt2Br3", "space_group": "C2/m", "property": "relaxed structure and formation energy", "method": {"name": "r²SCAN+rVV10", "program": "our DFT code"}, "notes": ["A learned potential took the relaxation's first steps, and DFT finished it. No distortion of lower symmetry was looked for, except any that an order of spins or orbitals brings, so the crystal may be unstable against one.", "The values with spin–orbit coupling rest on a further run, with no atom moved. All the others leave it out. In our tests on six compounds, our DFT code and VASP differed by 0.01 eV per atom on average in the coupling's effect on the formation energy.", "The hull is built from a list of measured and predicted phases of these elements, in the same method. Most of those were relaxed by a learned potential and then loosely by DFT, which in a few left the potential's cell as it was.", "In our tests the cohesive energies of 22 transition metals missed by 0.4 eV per atom on average, and a compound carries its elements' errors in proportion.", "The states at the Fermi level are averaged over about 0.1 eV.", "A label such as La1 counts that element's sites, in the structure's order.", "Our list of phases has no other structure of this formula, so none was compared."], "values": {"formation_energy_eV_per_atom": -1.451, "energy_above_hull_meV_per_atom": 0, "cohesive_energy_eV_per_atom": 5.59, "band_gap_eV": 0.0, "states_at_fermi_level_per_eV_per_atom": 0.71, "unenhanced_sommerfeld_coefficient_mJ_per_K2_per_mol_of_atoms": 1.68, "density_g_per_cm3": 7.61, "volume_Å3_per_atom": 30.09, "magnetic_order": "none", "formation_energy_with_spin_orbit_eV_per_atom": -1.438, "band_gap_with_spin_orbit_eV": 0.0, "states_at_fermi_level_with_spin_orbit_per_eV_per_atom": 0.78, "dimensions_of_bonding": 3, "is_polar": false, "nearest_neighbours_Å": {"La–Ir": 2.82, "La–Pt": 2.89, "La–Br": 3.35}, "neighbours": {"La1": "2 Pt at 2.89 Å, 1 Ir at 2.92 Å and 3 Br (2 at 3.35 and 1 at 3.42 Å)", "La2": "1 Ir at 2.82 Å, 2 Pt at 2.89 and 2.99 Å and 3 Br (1 at 3.35, 1 at 3.37 and 1 at 3.41 Å)", "Ir": "6 La (4 at 2.82 and 2 at 2.92 Å) [octahedron, angles 87 to 93°]", "Pt": "6 La (4 at 2.89 and 2 at 2.99 Å) [octahedron, angles 84 to 94°]", "Br1": "6 La (4 at 3.35 and 2 at 3.42 Å) [BrLa₆ octahedron, angles 75 to 105°]", "Br2": "6 La (2 at 3.35, 2 at 3.37 and 2 at 3.41 Å) [BrLa₆ octahedron, angles 77 to 103°]"}, "shortest_distances_of_other_pairs_Å": {"La–La": 3.89}, "lowest_mixture_of_other_formulas": [{"formula": "La8IrPt3Br4", "space_group": "R-3m", "share_of_atoms": 0.8, "formation_energy_eV_per_atom": -1.458, "structure_is_from": "Alexandria"}, {"formula": "La6Ir2PtBr3", "space_group": "C2/m", "share_of_atoms": 0.2, "formation_energy_eV_per_atom": -1.416, "structure_is_from": "Alexandria"}], "energy_above_that_mixture_meV_per_atom": -2}, "structure": {"cell": {"a": 7.417, "b": 12.533, "c": 8.173, "beta": 108.1}, "sites": [["La", "4i", 0.2642, 0, 0.7997], ["La", "8j", 0.2254, 0.1628, 0.2005], ["Ir", "2a", 0, 0, 0], ["Pt", "4g", 0, 0.3333, 0], ["Br", "2d", 0, 0.5, 0.5], ["Br", "4h", 0, 0.1666, 0.5]], "relaxed_in": "r²SCAN+rVV10", "before_relaxation": {"source": "a calculated one from the Alexandria database", "space_group": "C2/m", "cell": {"a": 7.385, "b": 12.796, "c": 8.255, "beta": 107.35}, "sites": [["La", "4i", 0.2599, 0, 0.8022], ["La", "8j", 0.2289, 0.163, 0.1977], ["Ir", "2a", 0, 0, 0], ["Pt", "4g", 0, 0.3333, 0], ["Br", "2d", 0, 0.5, 0.5], ["Br", "4h", 0, 0.1661, 0.5]]}}, "notes_on_the_results": {"notes": ["Through its 3 Br, each La shares edges with 3 La, and corners with 9 La (La–Br–La 75 to 180°). That count leaves out Ir and Pt.", "The formation energy is relative to double hcp La, fcc Ir, fcc Pt and solid Br₂.", "The relaxed crystal is itself among the listed phases, one from Alexandria.", "No lower state came from starting with parallel or opposed spins. The first, coarse run had moments, which died in the relaxation."], "on_the_method": {"known_error": "On compounds with a large volume per atom in our tests, it missed measured formation enthalpies by 0.06 eV per atom and volumes by 1.7% on average. Its competing phases and elements may have used any of our builds. Put on one zero, their energies agreed within 0.13 meV per atom in nine of ten, but about one magnetic run in fifty ended in another state."}}, "run_times": {"relaxation_and_ground_state": ["The learned potential PET-MAD, first guess at the structure, which DFT may not use (12 atoms): 13 s on 4 vCPUs (Intel Xeon).", "Our DFT code, r²SCAN+rVV10 single point (12 atoms, 24 k-points, spin-polarised): 54 s on 4 vCPUs (Intel Xeon).", "Our DFT code, r²SCAN+rVV10 single point, 11 runs: from 10 s (12 atoms, 100 k-points, light settings) to 53 s (12 atoms, 100 k-points, spin-polarised, light settings) on 16 vCPUs, summing to 4.7 min.", "Our DFT code, r²SCAN+rVV10 relaxation (12 atoms, 5×5×5 k-mesh, spin-polarised, 8 steps): 1.8 min on 16 vCPUs (Intel Xeon).", "Our DFT code, r²SCAN+rVV10 single point with band energies (12 atoms, 160 k-points, bands at 194 k-points): 44 s on 16 vCPUs (AMD EPYC).", "Our DFT code, r²SCAN+rVV10 single point with density of states (12 atoms, 63 k-points, 504-point k-mesh for the density of states): 15 s on 16 vCPUs (Intel Xeon).", "Our DFT code, r²SCAN+rVV10+SOC single point with density of states (12 atoms, 63 k-points, 504-point k-mesh for the density of states): 63 s on 16 vCPUs (AMD EPYC).", "Together these used 2.3 vCPU-hours."]}}